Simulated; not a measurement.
{"material": "amorphous Al₀.₉La₀.₁O₁.₅ on 4H-SiC", "family": "amorphous insulators on GaN and silicon carbide", "design": {"channel": "4H-SiC", "host": "Al", "guest": "La", "share": 0.1, "nitrogen": 0}, "what": "one cell of amorphous Al₀.₉La₀.₁O₁.₅", "formula": "Al43La5O72", "method": "Quenched from the melt with the learned potential PET-MAD, which also gave the vibrations, and relaxed with its cell in r²SCAN (our DFT code). The gap with vibrations is from one snapshot, so its difference from the gap at rest is noisy. A gap is at Γ. It passes over one filled level for every 20 anions, and up to as many empty ones that are spread over fewer than ten atoms. Our DFT code is version 0.2.0, and VASP is version 6.6.1, in our patched build r10. PET-MAD gives forces in two ways, as the gradient of its energy and by a quicker direct prediction, which needn't agree with it. This cell was quenched with the gradient, and the glasses in the method's own check against measurements with the direct forces. The optical permittivity is from r²SCAN in VASP.", "check_against_measurements": {"summary": "Barriers for holes were compared with 18 photoemission values from three groups, mostly of simple oxides on GaN. A change of insulator within one group's values was 0.63 eV off, against 1.03 eV for predicting no change, but among the metal oxides alone it was hardly better than predicting no change. Barriers for electrons failed the same check (1.6 eV off, no better than no change), and oxynitrides, the interface's own dipole and the other properties are unchecked.", "properties": {"barrier for holes": {"bar": "missed, with an error in a change of 0.63 eV, where 0.5 was allowed and predicting no change gives 1.03", "least_change_taken_as_resolved": "0.65 eV"}}, "failed": {"barrier for electrons": "an error in a change of 1.63 eV, against a bar of 0.50 and 1.60 for predicting no change"}}, "known_limit": "Against 12 measured cases on GaN and SiC, ten of this method's conduction edges were within about 0.8 eV, as often high as low. MgO's was about 3 eV too low, and that of an oxide of Al and Ti 1.5 eV too high. So a change in the barrier for electrons between insulators was no better than predicting none.", "caveats": ["By our own rule, a cell is partly crystallised if its cations' strongest Bragg peak is over half a perfect crystal's. Glassy ones have 0.15 to 0.4 of it, and some lie between.", "The hybrid's gaps of these glasses can miss those of real films by about 2 eV either way. Silica's is 9.9 eV against a measured 8.9 (Afanas'ev and Stesmans, 2000), and MgO's barriers on GaN are 2.3 eV for holes and 0.1 for electrons, against a measured 1.2 and 2.8 (Supardan and colleagues, 2019)."], "quench_ps": 13.8, "partly_crystallised": false, "density_g_cm3": 3.311, "optical_permittivity_zz": 2.749, "gap_ev": {"r2scan": 4.46, "hse06": 5.512, "dielectric_dependent_pbe0": 7.359, "dielectric_dependent_pbe0_with_vibrations": 7.039}, "cations": {"Al": {"anions_around": 4.442, "median_bond_angstrom": 1.802}, "La": {"anions_around": 6.8, "median_bond_angstrom": 2.524}}, "largest_force_left_ev_angstrom": 0.025, "structure_from_learned_potential": {"lattice_angstrom": [[11.439, 0.0, 0.0], [0.0, 11.439, 0.0], [0.0, 0.0, 11.439]], "sites_fractional": [["O", 0.3164, 0.0009, 0.5332], ["O", 0.2778, 0.2222, 0.3811], ["O", 0.3124, 0.7701, 0.4378], ["O", 0.1547, 0.8714, 0.9061], ["O", 0.6721, 0.5424, 0.2608], ["Al", 0.9951, 0.9793, 0.4645], ["Al", 0.4814, 0.1969, 0.647], ["O", 0.6941, 0.8107, 0.9334], ["O", 0.5214, 0.7243, 0.2856], ["La", 0.0819, 0.7999, 0.1976], ["O", 0.5747, 0.2782, 0.5515], ["O", 0.7661, 0.8826, 0.7038], ["Al", 0.8785, 0.6396, 0.4632], ["O", 0.0884, 0.2088, 0.2282], ["Al", 0.6978, 0.3459, 0.969], ["O", 0.7124, 0.4241, 0.8137], ["Al", 0.6546, 0.6447, 0.6015], ["O", 0.121, 0.4128, 0.6057], ["O", 0.1399, 0.4216, 0.3786], ["Al", 0.3316, 0.7269, 0.9934], ["Al", 0.1402, 0.3095, 0.7142], ["La", 0.8611, 0.1958, 0.2346], ["Al", 0.6753, 0.6964, 0.2996], ["Al", 0.8048, 0.0157, 0.6261], ["Al", 0.386, 0.1093, 0.2983], ["O", 0.7255, 0.3231, 0.3813], ["O", 0.759, 0.656, 0.7177], ["O", 0.2573, 0.0029, 0.2922], ["Al", 0.137, 0.7493, 0.8019], ["O", 0.5504, 0.2702, 0.766], ["La", 0.3009, 0.9962, 0.0303], ["O", 0.5913, 0.5017, 0.6252], ["O", 0.9972, 0.2592, 0.7493], ["Al", 0.7377, 0.9497, 0.846], ["O", 0.7245, 0.6671, 0.4617], ["Al", 0.8631, 0.3353, 0.7661], ["La", 0.4024, 0.8827, 0.6907], ["O", 0.7082, 0.0991, 0.3158], ["O", 0.272, 0.8016, 0.1138], ["O", 0.5924, 0.2331, 0.9957], ["Al", 0.8693, 0.7689, 0.698], ["Al", 0.5348, 0.1448, 0.8641], ["Al", 0.4611, 0.5672, 0.6819], ["Al", 0.7369, 0.9731, 0.4008], ["O", 0.518, 0.9116, 0.1117], ["Al", 0.7989, 0.552, 0.8242], ["O", 0.245, 0.6592, 0.8871], ["O", 0.6119, 0.483, 0.0077], ["O", 0.9481, 0.6934, 0.5904], ["O", 0.1137, 0.013, 0.1221], ["Al", 0.7217, 0.549, 0.1017], ["O", 0.1428, 0.6108, 0.4907], ["Al", 0.8488, 0.3554, 0.4848], ["Al", 0.9993, 0.904, 0.922], ["Al", 0.1083, 0.2706, 0.3718], ["O", 0.9521, 0.2782, 0.4049], ["O", 0.458, 0.9667, 0.3431], ["O", 0.9623, 0.0407, 0.6102], ["O", 0.4121, 0.6133, 0.0606], ["O", 0.9535, 0.6441, 0.3315], ["Al", 0.3229, 0.9169, 0.4046], ["Al", 0.2537, 0.5365, 0.7879], ["O", 0.8485, 0.971, 0.9515], ["Al", 0.1801, 0.7607, 0.5231], ["O", 0.114, 0.5999, 0.7402], ["O", 0.7583, 0.3821, 0.1275], ["O", 0.8493, 0.9185, 0.4871], ["O", 0.7898, 0.3193, 0.6257], ["O", 0.6914, 0.0671, 0.5273], ["O", 0.487, 0.0612, 0.7094], ["Al", 0.0834, 0.562, 0.3503], ["O", 0.9202, 0.4819, 0.7572], ["O", 0.1101, 0.1138, 0.4422], ["O", 0.9753, 0.7954, 0.8038], ["Al", 0.0804, 0.1585, 0.0773], ["Al", 0.0138, 0.5398, 0.6384], ["O", 0.3657, 0.4517, 0.4323], ["O", 0.9548, 0.7993, 0.0405], ["Al", 0.234, 0.4821, 0.5164], ["O", 0.5195, 0.7084, 0.6439], ["O", 0.7426, 0.7015, 0.1508], ["O", 0.1731, 0.1614, 0.6715], ["O", 0.1861, 0.2081, 0.9903], ["O", 0.0198, 0.0552, 0.8609], ["Al", 0.8098, 0.7514, 0.0215], ["Al", 0.4639, 0.5007, 0.9728], ["O", 0.0976, 0.8647, 0.4459], ["Al", 0.1138, 0.0597, 0.2802], ["Al", 0.5587, 0.876, 0.973], ["Al", 0.6382, 0.1873, 0.434], ["Al", 0.4781, 0.2684, 0.1], ["O", 0.908, 0.4946, 0.5127], ["O", 0.3853, 0.1529, 0.9004], ["O", 0.4925, 0.1919, 0.3782], ["Al", 0.4028, 0.3036, 0.4412], ["Al", 0.6596, 0.3934, 0.2565], ["O", 0.6837, 0.8593, 0.316], ["O", 0.391, 0.3675, 0.0111], ["Al", 0.8794, 0.1213, 0.9109], ["O", 0.2116, 0.8006, 0.6701], ["O", 0.8112, 0.5979, 0.9703], ["O", 0.5994, 0.0055, 0.8962], ["O", 0.3526, 0.2466, 0.5814], ["O", 0.7919, 0.086, 0.7699], ["Al", 0.2988, 0.2787, 0.9237], ["Al", 0.2437, 0.1357, 0.5312], ["O", 0.4227, 0.8304, 0.9111], ["O", 0.5204, 0.3564, 0.2171], ["O", 0.9334, 0.1663, 0.0527], ["Al", 0.5403, 0.875, 0.2545], ["O", 0.3177, 0.5383, 0.6403], ["O", 0.9697, 0.0086, 0.3085], ["Al", 0.6429, 0.361, 0.675], ["Al", 0.0366, 0.1094, 0.7216], ["La", 0.3685, 0.6013, 0.2667], ["O", 0.2338, 0.3767, 0.8176], ["O", 0.1702, 0.6217, 0.2417], ["O", 0.4263, 0.5305, 0.8269], ["O", 0.818, 0.2681, 0.9007], ["O", 0.3984, 0.1483, 0.1518]]}, "structure_after_r2scan": {"lattice_angstrom": [[11.787, 0.167, 0.02], [0.167, 11.437, -0.077], [0.02, -0.077, 11.189]], "sites_fractional": [["O", 0.3088, 0.0069, 0.5353], ["O", 0.3016, 0.217, 0.3768], ["O", 0.3162, 0.7763, 0.4504], ["O", 0.1301, 0.853, 0.9345], ["O", 0.6704, 0.5376, 0.2658], ["Al", 0.9868, 0.9616, 0.4588], ["Al", 0.4842, 0.1966, 0.6453], ["O", 0.6976, 0.8149, 0.9338], ["O", 0.5192, 0.7207, 0.2915], ["La", 0.0953, 0.8068, 0.1649], ["O", 0.5744, 0.2791, 0.55], ["O", 0.7703, 0.8841, 0.7026], ["Al", 0.8762, 0.6303, 0.4631], ["O", 0.0875, 0.2194, 0.2245], ["Al", 0.6947, 0.3428, 0.9687], ["O", 0.7111, 0.4232, 0.8126], ["Al", 0.6505, 0.6417, 0.6044], ["O", 0.12, 0.4156, 0.608], ["O", 0.1389, 0.4271, 0.3763], ["Al", 0.3439, 0.7281, 0.9893], ["Al", 0.1355, 0.3118, 0.72], ["La", 0.8625, 0.1898, 0.2264], ["Al", 0.6695, 0.692, 0.3066], ["Al", 0.8091, 0.0155, 0.6242], ["Al", 0.3941, 0.1087, 0.3027], ["O", 0.723, 0.3186, 0.3817], ["O", 0.7549, 0.6556, 0.7193], ["O", 0.2592, 0.007, 0.2909], ["Al", 0.1316, 0.7462, 0.8098], ["O", 0.5548, 0.267, 0.7671], ["La", 0.3093, 0.003, 0.0392], ["O", 0.5896, 0.5, 0.625], ["O", 0.9952, 0.2586, 0.7478], ["Al", 0.7389, 0.955, 0.8473], ["O", 0.7245, 0.6631, 0.4649], ["Al", 0.8605, 0.3339, 0.7656], ["La", 0.3985, 0.8844, 0.683], ["O", 0.7165, 0.0942, 0.31], ["O", 0.2877, 0.8076, 0.112], ["O", 0.5925, 0.2327, 0.9975], ["Al", 0.8649, 0.7639, 0.6988], ["Al", 0.5357, 0.1445, 0.8648], ["Al", 0.4574, 0.5649, 0.6785], ["Al", 0.736, 0.9689, 0.3983], ["O", 0.5192, 0.9093, 0.1124], ["Al", 0.7928, 0.5496, 0.8257], ["O", 0.2529, 0.664, 0.8849], ["O", 0.6088, 0.481, 0.0084], ["O", 0.9453, 0.6846, 0.5924], ["O", 0.1221, 0.0215, 0.123], ["Al", 0.7152, 0.5455, 0.1047], ["O", 0.1507, 0.6161, 0.4872], ["Al", 0.8406, 0.3558, 0.4835], ["Al", 0.9838, 0.9009, 0.9208], ["Al", 0.0892, 0.2855, 0.3702], ["O", 0.9415, 0.2863, 0.3946], ["O", 0.4533, 0.9629, 0.3475], ["O", 0.9609, 0.044, 0.5971], ["O", 0.415, 0.612, 0.0615], ["O", 0.9528, 0.6343, 0.3319], ["Al", 0.319, 0.9201, 0.405], ["Al", 0.2535, 0.5367, 0.7889], ["O", 0.8463, 0.9803, 0.9537], ["Al", 0.1833, 0.7631, 0.5278], ["O", 0.1105, 0.5967, 0.7498], ["O", 0.7523, 0.3759, 0.127], ["O", 0.8486, 0.9088, 0.4795], ["O", 0.7863, 0.315, 0.6249], ["O", 0.6979, 0.0666, 0.5261], ["O", 0.4889, 0.0591, 0.7048], ["Al", 0.0885, 0.572, 0.3456], ["O", 0.916, 0.4799, 0.7633], ["O", 0.1204, 0.1466, 0.4403], ["O", 0.9705, 0.7928, 0.8015], ["Al", 0.0865, 0.1644, 0.0736], ["Al", 0.0092, 0.5373, 0.6472], ["O", 0.3628, 0.4497, 0.43], ["O", 0.9364, 0.7998, 0.0442], ["Al", 0.2322, 0.4818, 0.5151], ["O", 0.5155, 0.7053, 0.6436], ["O", 0.7302, 0.6981, 0.1551], ["O", 0.1744, 0.1662, 0.6722], ["O", 0.1921, 0.207, 0.9854], ["O", 0.0157, 0.0449, 0.8462], ["Al", 0.801, 0.7463, 0.0281], ["Al", 0.4646, 0.4957, 0.9732], ["O", 0.1013, 0.864, 0.447], ["Al", 0.1208, 0.0728, 0.2866], ["Al", 0.5615, 0.8775, 0.9697], ["Al", 0.6443, 0.1854, 0.4319], ["Al", 0.4801, 0.2676, 0.1033], ["O", 0.9016, 0.4886, 0.5203], ["O", 0.3903, 0.154, 0.9008], ["O", 0.5056, 0.1847, 0.3763], ["Al", 0.4136, 0.3026, 0.4377], ["Al", 0.6564, 0.3895, 0.2581], ["O", 0.6745, 0.8553, 0.3228], ["O", 0.392, 0.3662, 0.0141], ["Al", 0.8842, 0.123, 0.903], ["O", 0.2051, 0.8036, 0.6798], ["O", 0.8038, 0.5932, 0.9752], ["O", 0.6019, 0.0071, 0.8964], ["O", 0.3583, 0.2522, 0.5838], ["O", 0.7926, 0.0877, 0.7673], ["Al", 0.3019, 0.2794, 0.9238], ["Al", 0.2501, 0.1504, 0.5267], ["O", 0.4287, 0.8324, 0.9065], ["O", 0.5194, 0.3576, 0.2227], ["O", 0.9454, 0.1704, 0.0426], ["Al", 0.5368, 0.8701, 0.2579], ["O", 0.3153, 0.5408, 0.6396], ["O", 0.9821, 0.0184, 0.3122], ["Al", 0.6419, 0.3586, 0.6755], ["Al", 0.0403, 0.1089, 0.7097], ["La", 0.3679, 0.6029, 0.2711], ["O", 0.2319, 0.3789, 0.8209], ["O", 0.1746, 0.6304, 0.2371], ["O", 0.4262, 0.5237, 0.8254], ["O", 0.8156, 0.2672, 0.9008], ["O", 0.4072, 0.146, 0.1521]]}, "run_times": ["r²SCAN and HSE06 on the channel's crystal in our DFT code (8 atoms): 8 s on 16 vCPUs (Intel Xeon).", "melt and quench of the insulator on the channel with PET-MAD, 10 runs (290 atoms): 788 to 1,749 s each on 16 vCPUs (AMD EPYC, Intel Xeon).", "r²SCAN relaxation of the stack in our DFT code, 10 runs (386 atoms): 160 to 285 s each on 16 vCPUs (AMD EPYC, Intel Xeon).", "melt, quench and vibrations of the glass with PET-MAD, on its energy's gradient, 6 runs (120 atoms): 4,517 to 4,738 s each on 4 vCPUs (AMD EPYC).", "r²SCAN relaxation of the glass in our DFT code, 6 runs (120 atoms): 116 to 325 s each on 16 vCPUs (AMD EPYC, Intel Xeon).", "levels of the glass in our DFT code, once with HSE06 and twice with dielectric-dependent PBE0, 6 runs (120 atoms): 191 to 395 s each on 16 vCPUs (AMD EPYC, Intel Xeon)."]}